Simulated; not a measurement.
{"series": "on amorphous InGaZnO₄ with 6.9 OH per nm²: first ZnL₂ binds at O–H and loses L as HL; and in this step H₂O replaces the grafted group's L with OH, releasing HL", "what_changes": "the ligand L", "about": "These values are gathered from the members' own records, and the series may have further members that aren't given here. A pair of members is compared in the methods that have both. The methods disagree on it if two put it in opposite orders, each by more than any stated margin, and it's otherwise too close to tell if one is within that margin. Signs are counted likewise. A percentage is null where the mean size is within the margin. Agreement between methods doesn't show that they're right.", "quantities": [{"quantity": "the largest rise on the whole way from the reactants to the products, any desorption included, in eV", "methods_and_checks": ["Plane-wave PAW DFT on slabs in VASP 6.6.1, with no zero-point terms. A learned potential proposed the structures, r²SCAN+rVV10 converged them, and any other method is a single point on those. This sort of step missed our check against measurements. Against 4 measured apparent activation energies, of silanes with silica's OH and of water with Al–CH₃, with zero-point terms added, r²SCAN+rVV10 was off by 0.27 eV on average (31% of their mean size), and too low in 2. On the same structures the error was 0.26 eV (30%) in HSE06-D3(BJ), 0.28 eV (33%) in rev-vdW-DF2, 0.48 eV (56%) in RPBE. Of 5 differences over 0.3 eV between those cases, r²SCAN+rVV10 had the right sign in 3, and was off by 0.45 eV (55%) on average. One reference was measured in supercritical CO₂, and one is our slope through two measured rates. No barrier of a metal precursor, or on a nitride, was checked. As a rough test of energies, one molecule's ligand exchanges in r²SCAN+rVV10 released this share of a whole cycle's measured heat, which includes the film's condensation: 72% for Al₂O₃. These checks, and any counts of repeated searches, are from calculations in our DFT code, another code. On our DFT code's structures for 81 cases, VASP's barriers and energies differed from that code's by a mean 0.016 eV in r²SCAN+rVV10 (1.4% of their mean size), by 0.009 eV or less in HSE06-D3(BJ) and RPBE (under 1%), and by 0.031 eV in rev-vdW-DF2 (3%). In the 38 quickest of 64 cases that were repeated whole, r²SCAN+rVV10's values differed by a median 0.013 eV (1%). But three of those searches ended with another path or site, and had values up to fourfold, or 1.5 eV, apart. RPBE has no dispersion term, so can put a state that dispersion binds, as it does a large adsorbed molecule, far too high. The methods' agreement is therefore also counted without it."], "members": [{"member": "Cl", "note": "No saddle was found. Its own record lists a doubt. Its largest rise ends at a product far above its lowest. It lies at whichever site of one amorphous patch its own search chose, so a difference from another member can be that of their sites.", "r²SCAN+rVV10": 2.49, "HSE06-D3(BJ)": 2.58, "rev-vdW-DF2": 2.36, "RPBE": 1.92}, {"member": "Me", "note": "Its own record lists a doubt. It counts from the gas bound at another site. It lies at whichever site of one amorphous patch its own search chose, so a difference from another member can be that of their sites.", "r²SCAN+rVV10": 1.36, "HSE06-D3(BJ)": 1.51, "rev-vdW-DF2": 1.43, "RPBE": 1.63}], "agreement": {"margin": 0.03, "all methods but RPBE": {"on_each_member's_sign": {"agree": 2, "disagree": 0}, "on_each_pair's_order": {"agree": 1, "disagree": 0}}, "all methods": {"on_each_member's_sign": {"agree": 2, "disagree": 0}, "on_each_pair's_order": {"agree": 1, "disagree": 0}}, "HSE06-D3(BJ) against r²SCAN+rVV10": {"on_each_member's_sign": {"agree": 2, "disagree": 0}, "on_each_pair's_order": {"agree": 1, "disagree": 0}, "mean_difference": 0.12, "mean_absolute_difference_as_percent_of_the_mean_size": 6.2, "mean_absolute_difference_in_changes_between_members_as_percent_of_their_mean_size": 5.3}, "rev-vdW-DF2 against r²SCAN+rVV10": {"on_each_member's_sign": {"agree": 2, "disagree": 0}, "on_each_pair's_order": {"agree": 1, "disagree": 0}, "mean_difference": -0.03, "mean_absolute_difference_as_percent_of_the_mean_size": 5.2, "mean_absolute_difference_in_changes_between_members_as_percent_of_their_mean_size": 17.7}, "RPBE against r²SCAN+rVV10": {"on_each_member's_sign": {"agree": 2, "disagree": 0}, "on_each_pair's_order": {"agree": 1, "disagree": 0}, "mean_difference": -0.15, "mean_absolute_difference_as_percent_of_the_mean_size": 21.8, "mean_absolute_difference_in_changes_between_members_as_percent_of_their_mean_size": 74.3}}}, {"quantity": "the adsorption energy, in eV", "methods_and_checks": ["Plane-wave PAW DFT on slabs in VASP 6.6.1, with no zero-point terms. A learned potential proposed the structures, r²SCAN+rVV10 converged them, and any other method is a single point on those. This sort of step missed our check against measurements. Against 4 measured apparent activation energies, of silanes with silica's OH and of water with Al–CH₃, with zero-point terms added, r²SCAN+rVV10 was off by 0.27 eV on average (31% of their mean size), and too low in 2. On the same structures the error was 0.26 eV (30%) in HSE06-D3(BJ), 0.28 eV (33%) in rev-vdW-DF2, 0.48 eV (56%) in RPBE. Of 5 differences over 0.3 eV between those cases, r²SCAN+rVV10 had the right sign in 3, and was off by 0.45 eV (55%) on average. One reference was measured in supercritical CO₂, and one is our slope through two measured rates. No barrier of a metal precursor, or on a nitride, was checked. As a rough test of energies, one molecule's ligand exchanges in r²SCAN+rVV10 released this share of a whole cycle's measured heat, which includes the film's condensation: 72% for Al₂O₃. These checks, and any counts of repeated searches, are from calculations in our DFT code, another code. On our DFT code's structures for 81 cases, VASP's barriers and energies differed from that code's by a mean 0.016 eV in r²SCAN+rVV10 (1.4% of their mean size), by 0.009 eV or less in HSE06-D3(BJ) and RPBE (under 1%), and by 0.031 eV in rev-vdW-DF2 (3%). In the 38 quickest of 64 cases that were repeated whole, r²SCAN+rVV10's values differed by a median 0.013 eV (1%). But three of those searches ended with another path or site, and had values up to fourfold, or 1.5 eV, apart. RPBE has no dispersion term, so can put a state that dispersion binds, as it does a large adsorbed molecule, far too high. The methods' agreement is therefore also counted without it."], "members": [{"member": "Cl", "note": "Its own record lists a doubt. Its largest rise ends at a product far above its lowest. It lies at whichever site of one amorphous patch its own search chose, so a difference from another member can be that of their sites.", "r²SCAN+rVV10": -1.15, "HSE06-D3(BJ)": -1.03, "rev-vdW-DF2": -0.97, "RPBE": -0.45}, {"member": "Me", "note": "Its own record lists a doubt. It lies at whichever site of one amorphous patch its own search chose, so a difference from another member can be that of their sites.", "r²SCAN+rVV10": -1.05, "HSE06-D3(BJ)": -0.89, "rev-vdW-DF2": -0.86, "RPBE": -0.19}], "agreement": {"margin": 0.03, "all methods but RPBE": {"on_each_member's_sign": {"agree": 2, "disagree": 0}, "on_each_pair's_order": {"agree": 1, "disagree": 0}}, "all methods": {"on_each_member's_sign": {"agree": 2, "disagree": 0}, "on_each_pair's_order": {"agree": 1, "disagree": 0}}, "HSE06-D3(BJ) against r²SCAN+rVV10": {"on_each_member's_sign": {"agree": 2, "disagree": 0}, "on_each_pair's_order": {"agree": 1, "disagree": 0}, "mean_difference": 0.14, "mean_absolute_difference_as_percent_of_the_mean_size": 12.7, "mean_absolute_difference_in_changes_between_members_as_percent_of_their_mean_size": 40.0}, "rev-vdW-DF2 against r²SCAN+rVV10": {"on_each_member's_sign": {"agree": 2, "disagree": 0}, "on_each_pair's_order": {"agree": 1, "disagree": 0}, "mean_difference": 0.185, "mean_absolute_difference_as_percent_of_the_mean_size": 16.8, "mean_absolute_difference_in_changes_between_members_as_percent_of_their_mean_size": 10.0}, "RPBE against r²SCAN+rVV10": {"on_each_member's_sign": {"agree": 2, "disagree": 0}, "on_each_pair's_order": {"agree": 1, "disagree": 0}, "mean_difference": 0.78, "mean_absolute_difference_as_percent_of_the_mean_size": 70.9, "mean_absolute_difference_in_changes_between_members_as_percent_of_their_mean_size": 160.0}}}, {"quantity": "the reaction energy, in eV", "methods_and_checks": ["Plane-wave PAW DFT on slabs in VASP 6.6.1, with no zero-point terms. A learned potential proposed the structures, r²SCAN+rVV10 converged them, and any other method is a single point on those. This sort of step missed our check against measurements. Against 4 measured apparent activation energies, of silanes with silica's OH and of water with Al–CH₃, with zero-point terms added, r²SCAN+rVV10 was off by 0.27 eV on average (31% of their mean size), and too low in 2. On the same structures the error was 0.26 eV (30%) in HSE06-D3(BJ), 0.28 eV (33%) in rev-vdW-DF2, 0.48 eV (56%) in RPBE. Of 5 differences over 0.3 eV between those cases, r²SCAN+rVV10 had the right sign in 3, and was off by 0.45 eV (55%) on average. One reference was measured in supercritical CO₂, and one is our slope through two measured rates. No barrier of a metal precursor, or on a nitride, was checked. As a rough test of energies, one molecule's ligand exchanges in r²SCAN+rVV10 released this share of a whole cycle's measured heat, which includes the film's condensation: 72% for Al₂O₃. These checks, and any counts of repeated searches, are from calculations in our DFT code, another code. On our DFT code's structures for 81 cases, VASP's barriers and energies differed from that code's by a mean 0.016 eV in r²SCAN+rVV10 (1.4% of their mean size), by 0.009 eV or less in HSE06-D3(BJ) and RPBE (under 1%), and by 0.031 eV in rev-vdW-DF2 (3%). In the 38 quickest of 64 cases that were repeated whole, r²SCAN+rVV10's values differed by a median 0.013 eV (1%). But three of those searches ended with another path or site, and had values up to fourfold, or 1.5 eV, apart. RPBE has no dispersion term, so can put a state that dispersion binds, as it does a large adsorbed molecule, far too high. The methods' agreement is therefore also counted without it."], "members": [{"member": "Cl", "note": "Its own record lists a doubt. Its largest rise ends at a product far above its lowest. It lies at whichever site of one amorphous patch its own search chose, so a difference from another member can be that of their sites.", "r²SCAN+rVV10": 0.83, "HSE06-D3(BJ)": 0.93, "rev-vdW-DF2": 0.74, "RPBE": 0.76}, {"member": "Me", "note": "Its own record lists a doubt. It lies at whichever site of one amorphous patch its own search chose, so a difference from another member can be that of their sites.", "r²SCAN+rVV10": -0.86, "HSE06-D3(BJ)": -0.89, "rev-vdW-DF2": -0.71, "RPBE": -0.62}], "agreement": {"margin": 0.03, "all methods but RPBE": {"on_each_member's_sign": {"agree": 2, "disagree": 0}, "on_each_pair's_order": {"agree": 1, "disagree": 0}}, "all methods": {"on_each_member's_sign": {"agree": 2, "disagree": 0}, "on_each_pair's_order": {"agree": 1, "disagree": 0}}, "HSE06-D3(BJ) against r²SCAN+rVV10": {"on_each_member's_sign": {"agree": 2, "disagree": 0}, "on_each_pair's_order": {"agree": 1, "disagree": 0}, "mean_difference": 0.035, "mean_absolute_difference_as_percent_of_the_mean_size": 7.7, "mean_absolute_difference_in_changes_between_members_as_percent_of_their_mean_size": 7.7}, "rev-vdW-DF2 against r²SCAN+rVV10": {"on_each_member's_sign": {"agree": 2, "disagree": 0}, "on_each_pair's_order": {"agree": 1, "disagree": 0}, "mean_difference": 0.03, "mean_absolute_difference_as_percent_of_the_mean_size": 14.2, "mean_absolute_difference_in_changes_between_members_as_percent_of_their_mean_size": 14.2}, "RPBE against r²SCAN+rVV10": {"on_each_member's_sign": {"agree": 2, "disagree": 0}, "on_each_pair's_order": {"agree": 1, "disagree": 0}, "mean_difference": 0.085, "mean_absolute_difference_as_percent_of_the_mean_size": 18.3, "mean_absolute_difference_in_changes_between_members_as_percent_of_their_mean_size": 18.3}}}]}